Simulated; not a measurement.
{"formula": "Y5RuSb2", "space_group": "Pnma", "property": "electric field gradients and quadrupole couplings", "method": {"name": "r²SCAN+rVV10", "program": "dft", "known_error": "In our tests on 74 crystals, 83 quadrupole couplings of various elements lay typically 10% from the measured ones, and within 25% four times in five, though small ones can be far off."}, "notes": ["The gradients are for atoms at rest. Vzz is the tensor's principal value of largest size. A coupling is the size of eQVzz/h, for the isotope's tabulated quadrupole moment Q (Stone, IAEA, INDC(NDS)-0833, 2021). A site's number counts its element's sites in the structure's order.", "Spin–orbit coupling is left out, which can move the gradients at and beside Sb. In our tests it moved some heavy elements' by next to nothing, and Bi's in Bi₂Se₃ by over half."], "caution": "Some of these results are doubtful; see the notes after them.", "structure": {"cell": {"a": 12.212, "b": 8.889, "c": 7.851}, "sites": [["Y", "4c", 0.0027, 0.25, 0.0446], ["Y", "4c", 0.1954, 0.25, 0.6312], ["Y", "4c", 0.2914, 0.25, 0.1593], ["Y", "8d", 0.0673, 0.5357, 0.3217], ["Ru", "4c", 0.0106, 0.25, 0.4316], ["Sb", "8d", 0.1718, 0.0064, 0.9333]], "relaxed_in": "r²SCAN+rVV10", "starting_structure": "a guess, made by putting other elements into another crystal's structure, and relaxing or resizing it with learned potentials"}, "values": {"sites": {"Y1": {"Vzz_1e21_V_per_m2": -2.46, "asymmetry": 0.01}, "Y2": {"Vzz_1e21_V_per_m2": -2.5, "asymmetry": 0.66}, "Y3": {"Vzz_1e21_V_per_m2": -3.46, "asymmetry": 0.37}, "Y4": {"Vzz_1e21_V_per_m2": -5.22, "asymmetry": 0.74}, "Ru": {"Vzz_1e21_V_per_m2": 6.95, "asymmetry": 0.34, "isotope": "101Ru", "quadrupole_coupling_size_MHz": 77.3, "highest_NQR_line_MHz": 22.7}, "Sb": {"Vzz_1e21_V_per_m2": -4.07, "asymmetry": 1.0, "isotope": "121Sb", "quadrupole_coupling_size_MHz": 53.4, "highest_NQR_line_MHz": 14.1}}}, "ground_state": {"method": "r²SCAN+rVV10", "program": "dft", "energy_above_hull_meV_per_atom": 0, "magnetic_order": "none"}, "notes_on_the_results": {"notes": ["By Löwdin's projections, Sb's p orbital along the axis of Vzz holds 1.32 electrons, and the two across it 1.32 each on average. These counts move charge from anions to cations, so they compare only between sites with like neighbours, and to about 0.03 electron. In our tests an imbalance of under 0.2 electron followed the gradient poorly.", "At Y1, Y2, Y3, Y4 and Ru, a coarser mesh of k-points may change the gradient by up to a quarter, or by 0.04 × 10²¹ V/m² where it is small.", "Where the asymmetry is near 1, Vzz's sign and axis say little."]}, "run_times": {"this_property": ["r²SCAN+rVV10 single point with electric field gradients, 2 runs (32 atoms): 52 s (72 k-points) and 63 s (120 k-points) on 16 vCPUs (Intel Xeon).", "r²SCAN+rVV10 single point (32 atoms, 120 k-points): 99 s on 16 vCPUs (Intel Xeon).", "Together these used 57 vCPU-minutes."]}}